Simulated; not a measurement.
{"formula": "Y2PtSb", "space_group": "Amm2", "property": "Mössbauer parameters", "of": {"nucleus": "121Sb"}, "method": {"name": "r²SCAN+rVV10", "program": "dft", "known_error": "In our tests its isomer shifts missed 16 measured ones by 0.5 mm/s on average, and its quadrupole couplings missed 83 measured ones of various elements, three of them Sb's, by 10% in the median."}, "notes": ["The parameters are for atoms at rest. Velocities are for the γ ray of 37.13 keV. The coupling is eQVzz, for the ground level's tabulated quadrupole moment Q of −543 mb (Stone, IAEA, INDC(NDS)-0833, 2021).", "The isomer shift is against InSb, from the density at the nucleus by a straight line that is fitted to the measured shifts of 16 sites. In our tests that line put InSb itself at +0.47 mm/s, and not at zero. How well it ranks similar crystals hasn't been tested.", "Spin–orbit coupling is left out, which can move the gradients at and beside Pt and Sb. In our tests it moved some heavy elements' by next to nothing, and Bi's in Bi₂Se₃ by over half."], "structure": {"cell": {"a": 4.277, "b": 4.125, "c": 11.169}, "sites": [["Y", "2a", 0, 0, 0], ["Y", "2b", 0.5, 0, 0.2871], ["Pt", "2a", 0, 0, 0.7466], ["Sb", "2b", 0.5, 0, 0.5703]], "relaxed_in": "r²SCAN+rVV10", "starting_structure": "a calculated one from the Alexandria database"}, "values": {"sites": {"Sb": {"isomer_shift_mm_per_s": 1.81, "quadrupole_coupling_mm_per_s": 4.09, "Vzz_1e21_V_per_m2": -9.32, "asymmetry": 0.35, "Vzz_axis": "along b"}}}, "ground_state": {"method": "r²SCAN+rVV10", "program": "dft", "energy_above_hull_meV_per_atom": 93, "magnetic_order": "none"}, "notes_on_the_results": {"notes": ["By Löwdin's projections, Sb's valence shell holds 1.49 s and 3.96 p electrons, of which the p orbital along the axis of Vzz holds 1.34 electrons, and the two across it 1.31 each on average. These counts move charge from anions to cations, so they compare only between sites with like neighbours, and to about 0.03 electron. In our tests an imbalance of under 0.2 electron followed the gradient poorly. In a few test crystals an s electron was worth about −19 mm/s of shift, and a p electron +1."]}, "run_times": {"this_property": ["r²SCAN+rVV10 single point with electric field gradients, 2 runs (4 atoms): 17 s (4,200 k-points) and 74 s (10,200 k-points) on 16 vCPUs (Intel Xeon).", "r²SCAN+rVV10 single point (4 atoms, 2,112 k-points): 31 s on 16 vCPUs (Intel Xeon).", "Together these used 33 vCPU-minutes."]}}